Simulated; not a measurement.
{"formula": "Ba2CrNbS6", "space_group": "C2/m", "property": "barrier to an ion's migration", "of": {"ion": "Ba", "charge": 2, "mechanism": "vacancy", "path": "the easiest that leads in all three directions"}, "method": {"name": "r²SCAN in a supercell, on paths from nudged elastic bands in the learned potential PET-OMat", "program": "The DFT code, with UPET 0.3.1 and ASE 3.30 for the paths", "known_error": ""}, "notes": ["The barrier is the least energy, above the lowest form of one isolated vacancy, at which the hops that were found join into one network in three directions. The energy to make the vacancy, its binding to other defects, and zero-point motion are left out.", "The supercell has 120 atoms and repeats every 11.8 Å, with the crystal's lattice held. The vacancy is made by removing Ba²⁺, against a uniform background charge, so no polaron goes with it.", "The potential's own figures and the size corrections come from structures that the learned potential PET-OMat relaxed and DFT didn't. The potential was trained on PBE, and has no notion of charge.", "Each energy has its own size correction, for the strain between the defect and its periodic copies, which the potential finds in a cell of 240 atoms. By a sum over point charges, the charge's interaction with its copies makes the barrier too high by about 0.4 eV divided by the static permittivity, which wasn't calculated.", "PET-OMat takes no spins as input, and learned mostly from parallel ones.", "An element's sites are numbered in the order in which the structure lists them.", "The search follows a limited number of forms and hops, and can miss a lower path.", "Fixed settings of the search for hops, unless a run says otherwise: BFGS relaxes the defect's forms to 0.015 eV/Å or for 150 steps, whichever comes first. Each hop is first relaxed halfway along, in up to 5 of the roomiest ways past the atoms in between. Only hops that may bear on a barrier, and a few more, get a band, by one of those ways. Another way gets one only if its middle lies below that band's top, so a lower way can be missed. A band starts with 5 to 9 images between its ends, and has springs of 1 eV/Å² and the improved tangent. FIRE moves it to 0.3 eV/Å or for 25 steps, and then, with its top image climbing and looser limits for the others, to 0.04 eV/Å or for 80 steps. A band that passes a resting place is split there. A top image that hasn't settled is then moved on its own, by BFGS. A hop is given up if its ends relax to other places, if over 0.12 eV/Å is left on its top image, or if an atom jumps over 2.2 Å between images. In a larger cell BFGS relaxes each form and saddle to 0.01 eV/Å or for 110 steps, with a saddle kept from moving along its unstable mode, or along its band if none is found. It counts as lost there if its fastest atom's distance to one of its 4 nearest neighbours changes by over 0.3 Å. Any band still running 120 minutes into the search is stopped, and so is any relaxation at 180 minutes.", "Fixed settings of the denser bands in PET-OMat: up to 12 hops that still have no saddle, and may decide the easiest path or the barrier that was asked for, get such bands from two starts, and keep the lower. Those have 7 to 35 images between their ends, whatever number the run has set, and springs of 5 eV/Å². FIRE moves them whole for up to 250 steps, and only then do their top images climb, by BFGS. They are given up 220 minutes into the search, and in this potential the search's other two limits on time are 180 minutes longer than usual.", "Fixed settings of DFT's correction of a hop: it takes up to 10 quasi-Newton steps, which start from the potential's force constants and move no atom over 0.2 Å. They end once the next is predicted to change the energy by under 0.02 eV, or 0.06 after the last that is allowed, and that change is added. A saddle whose first forces reach 0.15 eV/Å (rms) is also tested by a step off it, if any step is left.", "The remaining notes are on the crystal's structure and ground state.", "r²SCAN can choose the wrong magnetic order, or give one to a crystal that really has none."], "caution": "Some of these results are doubtful; see the notes after them.", "structure": {"cell": {"a": 11.84, "b": 6.819, "c": 12.382, "beta": 112.58}, "sites": [["Ba", "4i", 0.1276, 0, 0.3667], ["Ba", "4i", 0.2868, 0, 0.8772], ["Cr", "4i", 0.4266, 0, 0.2432], ["Nb", "2a", 0, 0, 0], ["Nb", "2d", 0, 0.5, 0.5], ["S", "4i", 0.222, 0, 0.1001], ["S", "4i", 0.3671, 0, 0.6106], ["S", "8j", 0.0147, 0.2516, 0.8652], ["S", "8j", 0.1226, 0.257, 0.6425]], "relaxed_in": "r²SCAN", "starting_structure": "a calculated one from the Alexandria database"}, "values": {"barrier_in_all_three_directions_eV": 2.61, "hops_calculated_in_DFT": [{"between": "Ba1 and Ba2", "length_Å": 4.67, "direction": "in the ac plane", "saddle_above_the_lowest_form_eV": 2.24}, {"between": "Ba2 and Ba2", "length_Å": 4.87, "saddle_above_the_lowest_form_eV": 2.61}, {"between": "Ba2 and Ba2", "length_Å": 4.79, "direction": "in the ac plane", "saddle_above_the_lowest_form_eV": 2.8}], "energy_above_the_lowest_form_eV": {"Ba1": 0.0, "Ba2": 0.21}, "neighbours_of_the_moving_ion": {"at_the_limiting_saddle": "4 S at 2.92 Å and 2 Cr at 3.54 Å", "nearest_other_atom_there": "S at 3.55 Å", "nearest_S_there_had_they_not_moved": "2.20 to 2.65 Å", "nearest_S_when_it_is_on_its_lattice_site": "11 at 3.14 to 3.60 Å"}, "size_correction_in_the_barrier_eV": 0.03, "by_the_learned_potential_alone": {"barrier_in_all_three_directions_eV": 2.39, "energies_along_the_limiting_hop_without_size_correction_eV": [0.12, 0.29, 0.66, 1.28, 1.98, 2.36, 2.01, 1.32, 0.68, 0.29, 0.12], "limiting_hop_bows_by_Å": 0.0}}, "ground_state": {"method": "r²SCAN", "program": "dft", "energy_above_hull_meV_per_atom": 24, "magnetic_order": "antiferromagnetic"}, "notes_on_the_results": {"notes": ["As the potential relaxes it, without DFT, the vacancy is lowest at Ba1. It is 0.11 eV higher at Ba2.", "The path also needs 2 other kinds of hop, with lower saddles, which this calculation left to the potential.", "The supercell's net moment is 0.0 μB with the vacancy at rest, and 0.0 at the saddle. Each was started from one pattern of spins, and other states of the spins or orbitals, which weren't searched, could shift the barrier.", "On the potential's vacancy and saddle, r²SCAN found forces of 0.08 eV/Å (rms). Relaxing them in r²SCAN moved atoms by up to 0.07 Å. That took 1 step for the vacancy and 2 steps for the saddle.", "Of 13 candidate hops, the potential has a finished band for 6. With no correction for the cell's size, it has the limiting hop's top at 2.36 eV. The lowest hops that this calculation left to the potential are one from Ba1 to Ba1, of 5.26 Å along [1 0 −1], with its top at 1.58 eV; one from Ba1 to Ba1, of 4.86 Å along ⟨121⟩, at 1.68 eV; one from Ba1 to Ba2, of 4.91 Å, at 1.97 eV. Those with no finished band include one from Ba1 to Ba2, of 5.86 Å in the ac plane, whose roughly relaxed middle lies at 3.50 eV.", "The easiest path, which crosses the crystal in the ab plane, takes 1.81 eV, by a calculation that rests partly on structures which only the potential relaxed.", "In the supercell the potential has 1.68 eV for the saddle that limits its own easiest path, and on the same structures, with no atom moved, a second potential, MACE-MPA-0, has 1.26 eV.", "The remaining notes are on the crystal's structure and ground state.", "The crystal's relaxation began in space group R-3m with 20 atoms in the primitive cell, and didn't keep that symmetry.", "Without a U, the gap in r²SCAN of a compound with moments on an open d shell can be several times too narrow."]}, "run_times": {"this_property": ["The learned potential PET-OMat, relaxations and nudged elastic bands for a vacancy's hops, then single points of the smaller cell in MACE-MPA-0 (119 atoms, at least 6 paths, minima and saddles relaxed again with 239 atoms): 6.0 min on 16 vCPUs (AMD EPYC).", "The learned potential PET-OMat, finite-difference Hessian to precondition DFT's steps, 5 runs (119 atoms): 85 s to 2.0 min each on 4 vCPUs (AMD EPYC), summing to 8.5 min.", "r²SCAN single point, 15 runs (119 atoms, 2 k-points, spin-polarised, charged cell): 26 s to 1.7 min each on 16 vCPUs, summing to 13 min.", "Together these used 5.5 vCPU-hours."]}}